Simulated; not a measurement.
{"formula": "Y2MgPt4Al3", "space_group": "P-4m2", "property": "electric field gradients and quadrupole couplings", "method": {"name": "r²SCAN", "program": "dft", "known_error": "In our tests on 74 crystals, 83 quadrupole couplings of various elements lay typically 10% from the measured ones, and within 25% four times in five, though small ones can be far off."}, "notes": ["Spin–orbit coupling is left out, which can move the gradients at and beside Pt. In our tests it moved some heavy elements' by next to nothing, and Bi's in Bi₂Se₃ by over half."], "caution": "Some of these results are doubtful; see the notes after them.", "structure": {"cell": {"a": 4.111, "c": 10.967}, "sites": [["Y", "2g", 0, 0.5, 0.2541], ["Mg", "1a", 0, 0, 0], ["Pt", "1c", 0.5, 0.5, 0.5], ["Pt", "1d", 0, 0, 0.5], ["Pt", "2g", 0, 0.5, 0.8526], ["Al", "1b", 0.5, 0.5, 0], ["Al", "2g", 0, 0.5, 0.6282]], "relaxed_in": "r²SCAN", "starting_structure": "a calculated one from the Alexandria database"}, "values": {"sites": null}, "ground_state": {"method": "r²SCAN", "program": "dft", "energy_above_hull_meV_per_atom": 45, "magnetic_order": "none"}, "notes_on_the_results": {"notes": ["The gradients are for atoms at rest. Vzz is the tensor's principal value of largest size, in 10²¹ V/m², and η its asymmetry. A site's number counts its element's sites in the structure's order. None is given as a value, since a gradient at Pt didn't settle.", "The gradient at Pt1 didn't settle, since its Vzz of about +1.37 changes by 0.42 on a coarser mesh of k-points.", "At Pt2, Vzz = +0.94 along c and η = 0. A coarser mesh of k-points changes it by 7%.", "At Pt3, Vzz = +16.0 at right angles to c and η = 0.63.", "By Löwdin's projections, Pt2's d orbitals hold 9.01 electrons, and dxy + dx²−y² − (dxz + dyz)/2 − dz² is −0.07, with z along the axis of Vzz; Pt3's d orbitals hold 9.16 electrons, and dxy + dx²−y² − (dxz + dyz)/2 − dz² is −0.08, with z along the axis of Vzz. These counts move charge from anions to cations, so they compare only between sites with like neighbours, and to about 0.03 electron. A positive imbalance makes Vzz more positive, but uneven p orbitals, which aren't counted, often outweigh it.", "Vzz at other sites: Y +4.80, Mg −0.52, Al1 −0.71, Al2 −1.56.", "At another element's site that isn't called unsure, a coarser mesh of k-points may change the gradient by up to a quarter, or by 0.04 × 10²¹ V/m² where it is small."]}, "run_times": {"this_property": ["r²SCAN single point with electric field gradients (10 atoms, 2,250 k-points, 800 eV cutoff): 53 s on 16 vCPUs (AMD EPYC).", "r²SCAN single point with electric field gradients (10 atoms, 968 k-points, 800 eV cutoff): 78 s on 4 vCPUs (AMD EPYC).", "r²SCAN single point (10 atoms, 486 k-points): 41 s on 4 vCPUs (Intel Xeon).", "Together these used 22 vCPU-minutes."]}}